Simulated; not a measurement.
{"formula": "NaHSO4·H2O", "space_group": "Cc", "property": "surface energy and band edges", "of": {"face": "(0 2 1)", "terminations": ["H, with 2 O at 0.79 Å, H at 1.22 Å, HO at 1.33 Å, NaO at 1.78 Å, S2O2 at 1.99 Å, H (out of HO) at 2.24 Å, O at 2.64 Å, O at 2.74 Å and O at 3.25 Å beneath it as cut", "H, with H at 0.70 Å, O (out of HO) at 0.85 Å, Na at 2.58 Å and O at 3.19 Å beneath it as cut"]}, "method": {"name": "r²SCAN on a slab", "program": "dft"}, "notes": ["The cut isn't flat, but goes round some atoms.", "The cut breaks 8.0 Na–O (2.37 to 2.46 Å) bonds per nm², besides 8.0 H···O (1.65 to 1.91 Å) hydrogen bonds, for the two new faces together.", "The slab's two sides differ, so its energy and stress are their means, and any pair of numbers is in the order of the terminations.", "The slab is bare and stoichiometric. A learned potential (PET-OMat) chose its cut.", "The remaining notes are on the crystal's structure and ground state.", "The gap in r²SCAN is typically 20 to 30% too narrow, by our tests."], "caution": "Some of these results are doubtful; see the notes after them.", "values": {"mean_surface_energy_J_per_m2": null, "ionisation_energy_eV": null, "electron_affinity_eV": null}, "structure": {"cell": {"a": 7.78, "b": 7.724, "c": 7.972, "beta": 117.27}, "sites": [["Na", "4a", 0, 0.0269, 0], ["H", "4a", 0.0531, 0.2599, 0.2955], ["H", "4a", 0.342, 0.3016, 0.7125], ["H", "4a", 0.3827, 0.0402, 0.4963], ["S", "4a", 0.0174, 0.3818, 0.7487], ["O", "4a", 0.0895, 0.2417, 0.6767], ["O", "4a", 0.1592, 0.4815, 0.3383], ["O", "4a", 0.3399, 0.0321, 0.0749], ["O", "4a", 0.4291, 0.1797, 0.3651], ["O", "4a", 0.4729, 0.3433, 0.7513]], "relaxed_in": "r²SCAN", "starting_structure": "a measured one from the Crystallography Open Database", "slab": {"atoms": 120, "thickness_A": 20.3, "surface_cell": {"a": 7.78, "b": 8.07, "gamma": 91.7}}}, "ground_state": {"method": "r²SCAN", "program": "dft", "energy_above_hull_meV_per_atom": 0, "magnetic_order": "none"}, "notes_on_the_results": {"notes": ["As cut, the slab has an electric field inside, from a polar cut or from charge that passes between its sides, and it wasn't relaxed. Another termination of this face needn't have one. Such a field tilts a slab's levels, and makes its energy depend on its thickness. So its figures are unreliable, and none is given as a value."], "on_the_method": {"known_error": "None applies, since it gives no value."}}, "run_times": {"this_property": ["The learned potential PET-OMat, first guess at the structure, which DFT may not use (20 atoms): 13 s on 4 vCPUs (AMD EPYC).", "The learned potential PET-OMat, screening and relaxations of candidate slabs, 5 runs (at most 128 atoms): from 3.1 min (1 face) to 13 min (12 faces) on 16 vCPUs (AMD EPYC), summing to 37 min.", "r²SCAN relaxation in a fixed cell, 6 runs (cell with vacuum): from 38 s (60 atoms, 9 k-points, 7 steps) to 1.8 min (120 atoms, 6 k-points, 16 steps) on 16 vCPUs (AMD EPYC), summing to 5.8 min.", "r²SCAN single point, 18 runs: from 17 s (60 atoms, 9 k-points, cell with vacuum) to 5.5 min (120 atoms, 49 k-points, cell with vacuum) on 16 vCPUs (AMD EPYC), summing to 17 min.", "r²SCAN single point, 7 runs: from 14 s (20 atoms, 56 k-points) to 43 s (60 atoms, 4 k-points, cell with vacuum) on 4 vCPUs, summing to 2.8 min.", "r²SCAN single point with band energies, 3 runs (9 k-points, bands at 20 k-points, cell with vacuum): from 64 s (100 atoms) to 88 s (120 atoms) on 16 vCPUs (AMD EPYC), summing to 3.6 min.", "r²SCAN single point with band energies, 2 runs (20 atoms, bands at 1 k-point): 12 s (30 k-points) and 12 s (45 k-points) on 4 vCPUs (AMD EPYC).", "HSE06 single point with band energies (20 atoms, 30 k-points, bands at 1 k-point): 15 s on 16 vCPUs (AMD EPYC).", "HSE06 single point, 3 runs (4 k-points, cell with vacuum): from 23 s (60 atoms) to 50 s (80 atoms) on 16 vCPUs (AMD EPYC), summing to 1.9 min.", "Together these used 18 vCPU-hours.", "These runs were for 8 cuts of its faces together."]}}